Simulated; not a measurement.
{"formula": "Na2Cd2O3", "space_group": "P2_1/c", "property": "electric field gradients and quadrupole couplings", "method": {"name": "r²SCAN", "program": "dft", "known_error": "In our tests on 74 crystals, 83 quadrupole couplings of various elements lay typically 10% from the measured ones, and within 25% four times in five, though small ones can be far off."}, "notes": ["The gradients are for atoms at rest. Vzz is the tensor's principal value of largest size. A coupling is the size of eQVzz/h, for the isotope's tabulated quadrupole moment Q (Stone, IAEA, INDC(NDS)-0833, 2021). A site's number counts its element's sites in the structure's order.", "The remaining notes are on the crystal's structure and ground state.", "The gap of an oxide of Zn, Cd, In or tetravalent Sn in r²SCAN is often half the real one."], "caution": "Some of these results are doubtful; see the notes after them.", "values": {"sites": {"Na": {"Vzz_1e21_V_per_m2": 1.73, "asymmetry": 0.63, "Vzz_axis": "at 86° to its shortest bond (to O)", "isotope": "23Na", "quadrupole_coupling_size_MHz": 4.34, "highest_NQR_line_MHz": 2.31}, "Cd": {"Vzz_1e21_V_per_m2": 14.4, "asymmetry": 0.53}, "O1": {"Vzz_1e21_V_per_m2": 9.13, "asymmetry": 0.14, "isotope": "17O", "quadrupole_coupling_size_MHz": 5.65, "highest_NQR_line_MHz": 1.69}, "O2": {"Vzz_1e21_V_per_m2": -2.65, "asymmetry": 0.94, "isotope": "17O", "quadrupole_coupling_size_MHz": 1.64, "highest_NQR_line_MHz": 0.438}}}, "structure": {"cell": {"a": 6.5, "b": 5.999, "c": 6.225, "beta": 118.41}, "sites": [["Na", "4e", 0.0907, 0.1625, 0.3782], ["Cd", "4e", 0.3499, 0.6239, 0.6001], ["O", "2a", 0, 0, 0], ["O", "4e", 0.3132, 0.5444, 0.2224]], "relaxed_in": "r²SCAN", "starting_structure": "a calculated one from the Materials Project"}, "ground_state": {"method": "r²SCAN", "program": "dft", "energy_above_hull_meV_per_atom": 26, "magnetic_order": "none"}, "notes_on_the_results": {"notes": ["Where the asymmetry is near 1, Vzz's sign and axis say little.", "The remaining notes are on the crystal's structure and ground state.", "The crystal lies 26 meV per atom above another structure of this formula, one from our own calculations in space group I4_1md."]}, "run_times": {"this_property": ["r²SCAN single point with electric field gradients (14 atoms, 192 k-points): 16 s on 4 vCPUs (Intel Xeon)."]}}